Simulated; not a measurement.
{"formula": "NbVO4", "space_group": "I4_1md", "property": "a calculation that gave no result", "of": {"calculation": "a switching path"}, "method": {"name": "a switching path, for the crystal as relaxed in r²SCAN+U (U = 1 eV on V)", "program": "The DFT code for the ground state"}, "notes": ["The remaining notes are on the crystal's structure and ground state.", "In our tests on oxides, the gap in r²SCAN with a U missed measured ones by 0.5 eV on average, and was about as often too wide as too narrow.", "r²SCAN+U can choose the wrong magnetic order, or give one to a crystal that really has none."], "caution": "The crystal's structure or ground state is in some doubt; see the notes after the results.", "structure": {"cell": {"a": 6.623, "c": 6.069}, "sites": [["Nb", "4a", 0, 0, 0], ["V", "4a", 0, 0, 0.4876], ["O", "8b", 0, 0.2984, 0.4789], ["O", "8b", 0, 0.3019, 0.99]], "relaxed_in": "r²SCAN+U (U = 1 eV on V)", "starting_structure": "a guess, made by putting other elements into another crystal's structure, and relaxing or resizing it with learned potentials"}, "ground_state": {"method": "r²SCAN+U", "program": "dft", "energy_above_hull_meV_per_atom": 5, "magnetic_order": "ferromagnetic"}, "notes_on_the_results": {"notes": ["The reference, a non-polar structure from which the polarisation would be measured, couldn't be relaxed, or changed too far as it relaxed.", "The remaining notes are on the crystal's structure and ground state.", "The crystal lies 5 meV per atom above another structure of this formula, one from OQMD in space group C2/m."]}, "run_times": {"this_calculation": ["The learned potential PET-OMat, screening of polarisation-switching paths (12 atoms, 2 paths): 16 s on 4 vCPUs (AMD EPYC).", "r²SCAN+U relaxation, 2 runs (12 atoms, 4×4×4 k-mesh, spin-polarised, 27 steps): 8.5 to 8.6 min each on 4 vCPUs (Intel Xeon).", "r²SCAN+U relaxation, 2 runs (12 atoms, 144 k-points, spin-polarised, 6 steps): 51 s each on 16 vCPUs (AMD EPYC).", "r²SCAN+U single point, 2 runs (12 atoms, 7×7×7 k-mesh, spin-polarised): 68 to 71 s each on 4 vCPUs (AMD EPYC).", "Together these used 1.8 vCPU-hours."]}}